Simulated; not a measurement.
{"formula": "Ba2CaPt2", "space_group": "Immm", "property": "Bader charges", "method": {"name": "r²SCAN, with Bader's analysis of the density", "program": "our DFT code", "known_error": "In our tests on over 100 crystals, our DFT code's and VASP's mean charges of an element differed by 0.01 e in the median, and by about 0.3 e at most, in perchlorates, where our DFT code's match a calculation with all the electrons."}, "notes": ["A Bader charge is not an oxidation state: in a salt it's usually smaller, and in an alloy it also counts how the atoms share the space.", "Our own script averages the atoms' charges, and gives any maximum of the density on a bond between two like atoms of a non-metal or metalloid to those atoms.", "Electrons between the atoms, as in an electride, count as an atom's unless the density has a maximum there.", "The values leave out spin–orbit coupling."], "structure": {"cell": {"a": 4.307, "b": 7.058, "c": 10.185}, "sites": [["Ba", "4i", 0, 0, 0.3091], ["Ca", "2b", 0, 0.5, 0.5], ["Pt", "4g", 0, 0.2931, 0]], "relaxed_in": "r²SCAN", "starting_structure": "a calculated one from the Alexandria database"}, "values": {"mean_charges_e": {"Ba": 1.09, "Ca": 1.24, "Pt": -1.71}, "mean_basin_volumes_Å3": {"Ba": 30.6, "Ca": 17.5, "Pt": 38.1}}, "ground_state": {"method": "r²SCAN", "program": "our DFT code", "energy_above_hull_meV_per_atom": 101, "magnetic_order": "none"}, "run_times": {"this_property": ["Our DFT code, r²SCAN single point with Bader charges (5 atoms, 576 k-points): 9 s on 4 vCPUs (AMD EPYC)."]}}